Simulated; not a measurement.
{"formula": "Ca2Al2O5", "space_group": "Ima2", "property": "point defect", "of": {"defect": "O vacancy", "site": ["O", "8c", 0.0104, 0.7477, 0.2447]}, "method": {"name": "HSE06 supercell at one k-point, with the atoms relaxed from where r²SCAN left them after a search in PBEsol, and corrected for its size, with r²SCAN's changes of energy in a larger supercell of 216 atoms", "program": "VASP 6.6.1, with our DFT code for the band gap and the permittivities, and pydefect 0.10.1 for the correction", "known_error": "Seven anion vacancies' levels were 0.5 eV from measured ones on average; those tests had no larger supercell and no relaxation in the hybrid."}, "notes": ["An element's sites are numbered in the order in which the structure lists them.", "The remaining notes are on the crystal's structure and ground state.", "The measured crystal that matches it was made under high pressure, and may be only metastable at normal pressure.", "The gap in r²SCAN is typically 20 to 30% too narrow, by our tests."], "caution": "Some of these results are doubtful; see the notes after them.", "values": {"host_band_gap_eV": 5.35, "stable_charges": [2, 1, 0], "further_charges_may_be_stable": true, "transition_levels": [{"charges": "+2/+1", "above_valence_band_eV": 3.02, "below_conduction_band_eV": 2.33}, {"charges": "+1/0", "above_valence_band_eV": 3.72, "below_conduction_band_eV": 1.63}], "capture_of_a_carrier": {"charge_before": 1, "captures": "hole", "zero_phonon_line_eV": 3.02, "relaxation_energy_eV": 1.43, "mean_phonon_energy_meV": 67, "huang_rhys_factor": 21.4, "classical_barrier_to_nonradiative_capture_eV": 0.44, "emission_peak_if_radiative_eV": 1.59, "emission_width_at_300_K_eV": 0.79}}, "structure": {"cell": {"a": 14.374, "b": 5.404, "c": 5.228}, "sites": [["Ca", "8c", 0.1074, 0.0245, 0], ["Al", "4a", 0, 0, 0.4936], ["Al", "4b", 0.25, 0.5744, 0.0427], ["O", "4b", 0.25, 0.6365, 0.3791], ["O", "8c", 0.0104, 0.7477, 0.2447], ["O", "8c", 0.1412, 0.0562, 0.4792]], "relaxed_in": "r²SCAN", "starting_structure": "a measured one from the Crystallography Open Database"}, "ground_state": {"method": "r²SCAN", "program": "our DFT code", "energy_above_hull_meV_per_atom": 0, "magnetic_order": "none"}, "notes_on_the_results": {"notes": ["Charges from +2 to 0 were calculated, in a supercell of 90 atoms whose images lie 11.0 Å apart. There, at one mean-value k-point, away from Γ, VASP relaxed 27 defect structures with PBEsol, and then, with r²SCAN, the best at each charge that the defect held. A relaxation stops, often at its first step in the second functional, once it is predicted to gain under 4 meV more in the first or 8 meV in the second, and that gain is counted. One that runs out of steps may have up to 50 meV left. The size correction (after Kumagai and Oba) uses a static permittivity of 9.8 to 14.3 by axis. Each of three sites of O had its own search through the charges. The numbers here are for the site O2, on which the defect costs least in r²SCAN, to within 0.1 eV, in mid-gap.", "VASP then relaxed the perfect cell and three of the defect's structures in HSE06, on the same lattice. The perfect cell's atoms moved by up to 0.01 Å, which gained 0.01 eV, and the defect's structures were given the same moves beforehand. The valence-band top is the perfect cell's highest level, moved by r²SCAN's step from its k-point to the true top. The gap of 5.35 eV is HSE06's by our DFT code on r²SCAN's structure, plus the 0.05 eV by which relaxing widened it at the cell's k-point.", "With r²SCAN, VASP also relaxed the states that are stable or nearly so in a larger supercell, of 216 atoms whose images lie 14.4 Å apart, and corrected them likewise. That changed their energies by +0.03 eV at +2, 0.00 eV at +1 and +0.01 eV at 0. HSE06 wasn't run in that cell, and its energies at those charges are given the same changes.", "As the Fermi level rises through the gap, the defect's charge seems to go from +2 to +1, then 0. (+2/+1) lies 3.02 eV above the valence-band top and 2.33 eV below the conduction-band bottom. (+1/0) lies 3.72 eV above the valence-band top and 1.63 eV below the conduction-band bottom.", "Counting from the valence-band top, the study from r²SCAN's energies, in HSE06's gap of 5.30 eV on r²SCAN's structure, has (+2/+1) at 2.94 eV; (+1/0) at 3.75 eV.", "At a charge of +2, its 2 nearest Al (at first 1.89 Å away) move about 0.2 Å outwards. At a charge of +1, with one unpaired electron, its 2 nearest Al (at first 1.89 Å away) move about 0.1 Å outwards. At a charge of 0, its 2 nearest Al (at first 1.89 Å away) move by under 0.05 Å on average.", "The defect's own relaxation in HSE06 gained 0.01 eV at +2, 0.01 eV at +1 and 0.01 eV at 0.", "At a charge of +1 the defect can capture a hole from the valence-band top, which frees 3.02 eV. The atoms then move, by 1.8 amu^½ Å in mass-weighted distance, and give 1.43 eV to phonons, so the emission peaks at 1.59 eV. Of that relaxation, 0.46 eV is the correction for the cell's size, mostly for the ions' polarisation beyond it. The motion and its forces are only those within the cell. By the forces that set off that motion, the phonons' mean energy is 67 meV, and so the Huang–Rhys factor is 21. That makes the band 0.73 eV wide at half its height in the cold, and 0.79 eV at 300 K. The two states' parabolas cross 0.44 eV up, which is the classical barrier to capture without light. Any error in HSE06's gap passes into these energies. Stiff modes rule the phonons' mean energy, so the Huang–Rhys factor is a lower bound. In our one test, HSE06 put the emission of C in GaN 0.6 eV too low.", "No run was made at a negative charge, since the search stops where PBEsol shows no level of the defect's own for more electrons, so such a state isn't ruled out.", "The levels on the other sites are only for information, and are from r²SCAN's energies in the first supercell, counted from HSE06's valence-band top. On O3 it costs 0.47 eV more in mid-gap, and has (+2/+1) at 1.55 eV; (+1/0) at 2.76 eV. On O1 it costs 1.11 eV more in mid-gap, and has (+2/+1) at 1.56 eV; (+1/0) at 2.02 eV; (0/−1) at 4.78 eV; (−1/−2) at 5.07 eV. Another site is within 0.1 eV of the cheapest somewhere in the gap, and its donor, acceptor and deepest levels may differ from the reported site's by over 0.25 eV, so the real crystal may have both sites' levels.", "The study in r²SCAN has these doubts, which the hybrid hasn't tested. A separate search, for the crystal's neutral vacancies, which our DFT code relaxed from a learned potential's guesses, found this defect lower without the larger supercell, with a formation energy at the valence-band top of 0.76 eV at a charge of 0, though perhaps on another site. So a stable charge or a level may be missing or wrong here.", "HSE06 often makes so wide a gap too narrow, by a few tenths of an eV or, in the widest, by over 2 eV, so levels may lie further from one edge or both than is given, and one just inside the true gap may be missed."]}, "run_times": {"this_property": ["Our DFT code, r²SCAN single point (18 atoms, 72 k-points): 12 s on 4 vCPUs (AMD EPYC).", "Our DFT code, HSE06 single point with band energies (18 atoms, 32 k-points, bands at 2 k-points): 44 s on 16 vCPUs (AMD EPYC).", "Our DFT code, r²SCAN single point with band energies (18 atoms, 128 k-points, bands at 4 k-points): 16 s on 4 vCPUs (AMD EPYC).", "Our DFT code, r²SCAN DFPT Γ-point phonons, permittivity and Born charges with their ground state (18 atoms, 72 k-points, further k-points of its own for the field's response): 36 s on 16 vCPUs (AMD EPYC).", "pydefect, finite-size charge corrections, 32 runs: 2 to 4 s each on 4 vCPUs, summing to 77 s.", "Its runs, timed or not, include those on the perfect crystal, and the semilocal search for the defect's structures."]}}